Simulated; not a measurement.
{"formula": "NiTa2Te2O10", "space_group": "P-1", "property": "electric field gradients and quadrupole couplings", "method": {"name": "r²SCAN+U (U = 2.4 eV on Ni)", "program": "our DFT code", "known_error": "In our tests on 74 crystals, none a known magnet or with a U, 83 quadrupole couplings lay typically 10% from the measured ones, but small ones can be far off, and in four salts with nearly degenerate d orbitals Fe's Mössbauer splittings were mostly 1.6 to 3 times too large."}, "notes": ["The gradients are for atoms at rest. Vzz is the tensor's principal value of largest size. A coupling is the size of eQVzz/h, for the isotope's tabulated quadrupole moment Q (Stone, IAEA, INDC(NDS)-0833, 2021). A site's number counts its element's sites in the structure's order.", "Spin–orbit coupling is left out, which can move the gradients at and beside Ta and Te. In our tests it moved some heavy elements' by next to nothing, and Bi's in Bi₂Se₃ by over half.", "The gradient at Ni is less sure than the known error says. In our repeats of gradients over 0.3 × 10²¹ V/m² that passed our other checks, our DFT code's and VASP's sizes differed by over a quarter at 17 of 48 sites of Ni and 12 of 44 of Ir, against 4% of all others.", "The gradients are those of the magnetic state, whose order, uneven filling of the orbitals or slight distortion can give a site a gradient or an asymmetry that the structure's symmetry forbids. Where it makes a site's atoms differ, the largest is given. An NQR line leaves out the hyperfine field of that order, which would split it.", "The remaining notes are on the crystal's structure and ground state.", "In our tests on oxides of divalent Mn or Ni, the gap in r²SCAN with a U was mostly too narrow, by up to 1.8 eV.", "r²SCAN+U can choose the wrong magnetic order, or give one to a crystal that really has none."], "caution": "Some of these results are doubtful; see the notes after them.", "structure": {"cell": {"a": 4.971, "b": 6.533, "c": 6.574, "alpha": 83.94, "beta": 71.57, "gamma": 68.77}, "sites": [["Ni", "1a", 0, 0, 0], ["Ta", "2i", 0.3518, 0.3853, 0.871], ["Te", "2i", 0.2727, 0.2024, 0.4042], ["O", "2i", 0.0161, 0.3009, 0.0343], ["O", "2i", 0.2766, 0.4017, 0.5978], ["O", "2i", 0.3068, 0.9679, 0.6686], ["O", "2i", 0.3261, 0.8723, 0.1617], ["O", "2i", 0.3993, 0.4135, 0.1776]], "relaxed_in": "r²SCAN+U (U = 2.4 eV on Ni)", "starting_structure": "a calculated one from the Open Quantum Materials Database"}, "values": {"sites": {"Ni": {"Vzz_1e21_V_per_m2": 6.04, "asymmetry": 0.6, "isotope": "61Ni", "quadrupole_coupling_size_MHz": 23.6, "highest_NQR_line_MHz": 12.5}, "Ta": {"Vzz_1e21_V_per_m2": -19.1, "asymmetry": 0.51, "isotope": "181Ta", "quadrupole_coupling_size_MHz": 1463, "highest_NQR_line_MHz": 305}, "Te": {"Vzz_1e21_V_per_m2": -51.0, "asymmetry": 0.24}, "O1": {"Vzz_1e21_V_per_m2": -2.37, "asymmetry": 0.91, "Vzz_axis": "at 54° to its shortest bond (to Ta)", "isotope": "17O", "quadrupole_coupling_size_MHz": 1.47, "highest_NQR_line_MHz": 0.394}, "O2": {"Vzz_1e21_V_per_m2": 9.71, "asymmetry": 0.13, "Vzz_axis": "towards a neighbouring Te", "isotope": "17O", "quadrupole_coupling_size_MHz": 6.01, "highest_NQR_line_MHz": 1.8}, "O3": {"Vzz_1e21_V_per_m2": 10.2, "asymmetry": 0.91, "Vzz_axis": "at 12° to its shortest bond (to Te)", "isotope": "17O", "quadrupole_coupling_size_MHz": 6.33, "highest_NQR_line_MHz": 1.7}, "O4": {"Vzz_1e21_V_per_m2": 2.35, "asymmetry": 0.44, "Vzz_axis": "at 84° to its shortest bond (to Ta)", "isotope": "17O", "quadrupole_coupling_size_MHz": 1.45, "highest_NQR_line_MHz": 0.421}, "O5": {"Vzz_1e21_V_per_m2": 8.87, "asymmetry": 0.72, "Vzz_axis": "towards a neighbouring Te", "isotope": "17O", "quadrupole_coupling_size_MHz": 5.49, "highest_NQR_line_MHz": 1.52}}}, "ground_state": {"method": "r²SCAN+U", "program": "our DFT code", "energy_above_hull_meV_per_atom": 24, "magnetic_order": "antiferromagnetic"}, "notes_on_the_results": {"notes": ["By Löwdin's projections, O2's p orbital along the axis of Vzz holds 1.50 electrons, and the two across it 1.76 each on average; O3's p orbital along the axis of Vzz holds 1.48 electrons, and the two across it 1.78 each on average; O5's p orbital along the axis of Vzz holds 1.52 electrons, and the two across it 1.76 each on average. These counts move charge from anions to cations, so they compare only between sites with like neighbours, and to about 0.03 electron. In our tests such counts followed large changes of a gradient, but not always those of about 10%.", "Where the asymmetry is near 1, Vzz's sign and axis say little."]}, "run_times": {"this_property": ["Our DFT code, r²SCAN+U single point with electric field gradients (30 atoms, 120 k-points, spin-polarised): 57 s on 16 vCPUs (AMD EPYC).", "Our DFT code, r²SCAN+U single point (30 atoms, 120 k-points, spin-polarised): 72 s on 16 vCPUs (AMD EPYC).", "Together these used 34 vCPU-minutes."]}}